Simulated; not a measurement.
{"formula": "LiAl(SO4)2", "space_group": "C2/m", "property": "spin–orbit splittings at the band edges", "method": {"name": "r²SCAN with spin–orbit coupling", "program": "dft", "known_error": "In our tests on 11 semiconductors with no atom heavier than tellurium, r²SCAN's split-off energies were typically 5% under the measured ones (in Carrier and Wei, arXiv:cond-mat/0403409), while its gaps are usually too narrow, and its spin splittings have had only one test against measurement (Sakano et al., arXiv:1205.3005)."}, "notes": ["The bands, and so the gap, were made self-consistent with spin–orbit coupling, with no atom moved.", "The crystal has an inversion, which with time reversal keeps every level twofold, so no band's spins are split.", "Coordinates of k are in the reciprocal axes of the conventional cell.", "The remaining notes are on the crystal's structure and ground state.", "The gap in r²SCAN is typically 20 to 30% too narrow, by our tests."], "values": {"r²SCAN_gap_without_the_coupling_eV": 6.7, "r²SCAN_gap_with_the_coupling_eV": 6.7, "valence_top_at": "zone-boundary point k = (1, 0, 0)", "conduction_bottom_at": "Γ", "valence_spin_splitting_meV": 0, "valence_spin_splitting_coefficient_α_eV_Å": 0, "conduction_spin_splitting_meV": 0, "conduction_spin_splitting_coefficient_α_eV_Å": 0}, "structure": {"cell": {"a": 7.752, "b": 5.064, "c": 6.596, "beta": 93.52}, "sites": [["Li", "2a", 0, 0, 0], ["Al", "2c", 0, 0, 0.5], ["S", "4i", 0.3418, 0, 0.273], ["O", "4i", 0.2307, 0, 0.447], ["O", "4i", 0.2459, 0, 0.0799], ["O", "8j", 0.0442, 0.2615, 0.7079]], "relaxed_in": "r²SCAN", "starting_structure": "a calculated one, made by putting other elements into a structure from the Materials Project or the Crystallography Open Database and relaxing it with the learned potential PET-OMat"}, "ground_state": {"method": "r²SCAN", "program": "dft", "energy_above_hull_meV_per_atom": 18, "magnetic_order": "none"}, "notes_on_the_results": {"notes": ["Without the coupling, neither edge is a threefold level that lies clear of the other bands, so no split-off energy is given."]}, "run_times": {"this_property": ["r²SCAN+SOC single point with band energies (12 atoms, 75 k-points, with a search for the band edges over many further k-points): 6 s on 16 vCPUs (Intel Xeon)."]}}